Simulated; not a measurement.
{"material": "Ni(111) on Pb-ended PbTiO₃(100) (tetragonal perovskite structure)", "family": "metal films on oxides and halides", "design": {"metal": "Ni(111)", "substrate": "PbTiO3(100):Pb"}, "interface": "Ni(111) on Pb-ended PbTiO₃(100) (tetragonal perovskite structure)", "metal_structure": "fcc", "model": "A clean film on a clean face, at 0 K. It is strained to a common cell with at least six of its atoms to a layer, and never to a smaller one or a multiple of that, even where the two lattices match, so it usually meets the face at many different sites. The work of adhesion is the work to part them, or twice the metal's surface energy if that is less. The contact angle follows from it by the Young–Dupré equation.", "method": "r²SCAN+rVV10 with PAW at 450 eV, in the DFT code. The learned potential PET-MAD searched for the face's reconstruction and the film's placing, and DFT relaxed the lowest that it found, with the ceramic's lower half held and the film's outer layers rigid. There is no dipole correction. Each material's crystal and surface energy, and an insulator's band edges, were calculated once beforehand, and aren't among this design's timed runs.", "check_against_measurements": {"summary": "The work of adhesion was compared with published wetting, mostly read at second hand (Harding 1970, Ogino 1973, Li 1992, Gladkikh 2015, and others). Nearly all is of liquid drops, whose works were divided by 0.78, the median ratio of the liquids' measured tensions to the calculated surface energies. On 46 pairs, changes were 0.73 J/m² off, against 0.84 for predicting none, but changes of substrate alone were no better than predicting none, and Fe, Co and Ni on silica came out about 1 J/m² too low. So the least change is supported only for a change of metal. A single contact angle, fitted to all pairs, does better, at 0.60. Pairs that reacted in the laboratory were left out, though some are allowed here, such as Ti on MgO. The angle was not scored, and the height and the barrier are unchecked. Three pairs that were found later, on Y₂O₃ and BaTiO₃, were missed by 0.4 to 0.6 J/m², and leave those figures nearly as they are. Only 16 of the listed crystals were compared, so the rest are unchecked, as are films of Sb, Bi and compounds.", "properties": {"work of adhesion": {"bar": "missed, with an error in a change of 0.73 J/m² where at most 0.45 was allowed, and 73% of signs right where 80% were needed", "least_change_taken_as_resolved": "0.8 J/m²"}}, "failed": {"a work of adhesion's change between two substrates": "an error in a change of 0.68 J/m², against a bar of 0.45 and 0.60 for predicting no change"}}, "warnings": ["This face's ending names its highest atoms, or an ionic crystal's highest cation, which needn't make up its whole outer plane.", "The pair was screened for reactions by a potential with no spin, which can miss this metal's.", "There is no Hubbard U, and no spin unless the metal is a magnet, so electrons that pass to the oxide's cations are poorly described.", "There is no spin–orbit coupling, which weakens the bonds of metallic bismuth, and lowers the conduction edge of a compound of lead or bismuth."], "work_of_adhesion_J_per_m2": 1.14, "work_to_part_J_per_m2": 1.14, "work_to_part_before_sides_relax_J_per_m2": 1.63, "work_to_part_by_PET_MAD_J_per_m2": 0.86, "given_back_as_sides_relax_J_per_m2": {"film": 0.32, "ceramic": 0.17}, "contact_angle_degrees": 123, "metal_surface_energy_J_per_m2": 2.47, "ceramic_surface_energy_mean_of_both_faces_J_per_m2": 1.07, "first_layer_above_highest_ceramic_atom_angstrom": 2.23, "first_layer_to_nearest_ceramic_atom": {"Ni–Ti": {"least_angstrom": 3.85, "mean_angstrom": 4.48, "film_atoms": 16, "film_atoms_near_the_least": 5, "near_means_within_angstrom": 0.35}, "Ni–O": {"least_angstrom": 1.97, "mean_angstrom": 2.84, "film_atoms": 16, "film_atoms_near_the_least": 5, "near_means_within_angstrom": 0.35}, "Ni–Pb": {"least_angstrom": 2.59, "mean_angstrom": 2.91, "film_atoms": 16, "film_atoms_near_the_least": 7, "near_means_within_angstrom": 0.35}}, "in_the_top_angstrom_of_a_cell_of_the_bare_face": "1 Pb and 1 O", "area_angstrom2": 81.7, "film_principal_strains": [-0.0072, -0.0121], "angle_as_laid_between_film_shortest_in_plane_bond_and_face_shortest_repeat_degrees": 0.0, "k_mesh": [6, 2, 1], "electron_barrier_with_HSE06_edges_eV": 1.24, "ceramic_HSE06_gap_on_its_mesh_eV": 2.93, "barrier_range_over_the_middle_atoms_eV": 0.19, "barrier_definition": "The bulk's HSE06 conduction edge, lined up on the electrostatic potential at the slab's middle atoms, less the slab's r²SCAN+rVV10 Fermi level. The range is the span of those atoms' line-ups. That span is between single sites of a thin, relaxed slab, and isn't the mean's error. In 173 test designs the innermost atoms alone moved the mean by at most about 0.25 eV.", "bulk_HSE06_and_r2SCAN_edges_seconds_on_16_CPUs": 9, "crystals": ["PbTiO₃ is indexed in P4mm, with a = 3.874 Å, c = 4.215 Å, as DFT relaxed it. It started from the Crystallography Open Database's entry 2107521, which PET-MAD relaxed first."], "structure_relaxed_by_PET_MAD": {"cell_angstrom": [[0.0, 4.215, 0.0], [-19.372, 0.0, 0.0], [0.0, 0.0, 29.033]], "elements": ["Ti", "Ti", "Ti", "Ti", "Ti", "O", "O", "O", "O", "O", "O", "O", "O", "O", "O", "Pb", "Pb", "Pb", "Pb", "Pb", "O", "O", "O", "O", "O", "Ti", "Ti", "Ti", "Ti", "Ti", "O", "O", "O", "O", "O", "O", "O", "O", "O", "O", "Pb", "Pb", "Pb", "Pb", "Pb", "O", "O", "O", "O", "O", "Ti", "Ti", "Ti", "Ti", "Ti", "O", "O", "O", "O", "O", "O", "O", "O", "O", "O", "Pb", "Pb", "Pb", "Pb", "Pb", "O", "O", "O", "O", "O", "Ni", "Ni", "Ni", "Ni", "Ni", "Ni", "Ni", "Ni", "Ni", "Ni", "Ni", "Ni", "Ni", "Ni", "Ni", "Ni", "Ni", "Ni", "Ni", "Ni", "Ni", "Ni", "Ni", "Ni", "Ni", "Ni", "Ni", "Ni", "Ni", "Ni", "Ni", "Ni", "Ni", "Ni", "Ni", "Ni", "Ni", "Ni", "Ni", "Ni", "Ni", "Ni", "Ni", "Ni", "Ni", "Ni", "Ni", "Ni", "Ni", "Ni", "Ni", "Ni", "Ni", "Ni", "Ni", "Ni", "Ni", "Ni", "Ni", "Ni", "Ni", "Ni", "Ni", "Ni"], "positions_angstrom": [[-13.56, 1.942, 5.698], [-9.686, 1.942, 5.698], [-5.812, 1.942, 5.698], [-1.937, 1.942, 5.698], [-17.435, 1.942, 5.698], [-13.561, 3.693, 5.649], [-9.686, 3.693, 5.649], [-5.812, 3.693, 5.649], [-1.938, 3.693, 5.649], [-17.435, 3.693, 5.649], [-15.498, 1.622, 5.5], [-11.624, 1.622, 5.5], [-7.749, 1.622, 5.5], [-3.875, 1.622, 5.5], [-0.0, 1.622, 5.5], [-15.498, 4.158, 7.38], [-11.623, 4.158, 7.38], [-7.749, 4.158, 7.38], [-3.874, 4.158, 7.38], [0.0, 4.158, 7.38], [-13.561, 1.634, 7.504], [-9.686, 1.634, 7.504], [-5.812, 1.634, 7.504], [-1.938, 1.634, 7.504], [-17.435, 1.634, 7.504], [-13.56, 1.966, 9.474], [-9.686, 1.966, 9.474], [-5.812, 1.966, 9.474], [-1.937, 1.966, 9.474], [-17.435, 1.966, 9.474], [-13.56, 3.73, 9.474], [-9.686, 3.73, 9.474], [-5.812, 3.73, 9.474], [-1.937, 3.73, 9.474], [-17.435, 3.73, 9.474], [-15.498, 1.606, 9.474], [-11.623, 1.606, 9.474], [-7.749, 1.606, 9.474], [-3.874, 1.606, 9.474], [0.0, 1.606, 9.474], [-15.493, 0.029, 11.355], [-11.631, 0.043, 11.378], [-7.74, 0.042, 11.377], [-3.872, 0.029, 11.354], [0.003, 0.018, 11.355], [-13.546, 1.604, 11.389], [-9.686, 1.613, 11.41], [-5.827, 1.605, 11.39], [-1.91, 1.604, 11.384], [-17.464, 1.605, 11.384], [-13.582, 1.955, 13.409], [-9.681, 1.97, 13.407], [-5.781, 1.955, 13.405], [-1.923, 1.954, 13.378], [-17.44, 1.954, 13.378], [-13.576, 3.746, 13.372], [-9.686, 3.75, 13.385], [-5.793, 3.745, 13.372], [-1.918, 3.741, 13.35], [-17.451, 3.741, 13.351], [-15.512, 1.621, 13.258], [-11.647, 1.634, 13.391], [-7.721, 1.634, 13.391], [-3.857, 1.621, 13.26], [-19.369, 1.614, 13.383], [-15.528, -0.113, 15.093], [-11.655, -0.037, 15.201], [-7.698, -0.031, 15.204], [-3.832, -0.115, 15.092], [0.005, -0.022, 15.232], [-13.74, 1.656, 15.312], [-9.687, 1.648, 15.285], [-5.637, 1.653, 15.313], [-2.019, 1.646, 15.285], [-17.351, 1.645, 15.287], [-3.647, 3.748, 17.613], [-2.381, 1.687, 17.185], [-6.072, 3.803, 17.604], [-4.953, 1.691, 17.196], [-8.493, 3.808, 17.645], [-7.3, 1.712, 17.592], [-10.868, 3.809, 17.647], [-9.681, 1.721, 17.186], [-13.288, 3.804, 17.602], [-12.06, 1.713, 17.593], [-15.715, 3.749, 17.613], [-14.408, 1.693, 17.2], [-18.137, 3.796, 17.614], [-16.98, 1.688, 17.186], [-20.596, 3.795, 17.613], [-19.366, 1.706, 17.599], [-3.636, 1.058, 19.407], [-2.426, 3.112, 19.543], [-6.03, 1.022, 19.52], [-4.845, 3.11, 19.542], [-8.484, 1.017, 19.547], [-7.259, 3.124, 19.583], [-10.88, 1.018, 19.55], [-9.682, 3.08, 19.548], [-13.333, 1.022, 19.52], [-12.105, 3.124, 19.583], [-15.726, 1.058, 19.406], [-14.519, 3.11, 19.541], [-18.129, 1.028, 19.522], [-16.937, 3.112, 19.543], [-20.606, 1.028, 19.522], [-19.368, 3.135, 19.577], [-3.627, 2.417, 21.532], [-2.416, 0.31, 21.532], [-6.048, 2.417, 21.532], [-4.837, 0.31, 21.532], [-8.47, 2.417, 21.532], [-7.259, 0.31, 21.532], [-10.891, 2.417, 21.532], [-9.68, 0.31, 21.532], [-13.313, 2.417, 21.532], [-12.102, 0.31, 21.532], [-15.734, 2.417, 21.532], [-14.523, 0.31, 21.532], [-18.156, 2.417, 21.532], [-16.945, 0.31, 21.532], [-20.577, 2.417, 21.532], [-19.366, 0.31, 21.532], [-3.627, 3.822, 23.533], [-2.416, 1.715, 23.533], [-6.048, 3.822, 23.533], [-4.838, 1.715, 23.533], [-8.47, 3.822, 23.533], [-7.259, 1.715, 23.533], [-10.891, 3.822, 23.533], [-9.68, 1.715, 23.533], [-13.313, 3.822, 23.533], [-12.102, 1.715, 23.533], [-15.734, 3.822, 23.533], [-14.523, 1.715, 23.533], [-18.156, 3.822, 23.533], [-16.945, 1.715, 23.533], [-20.577, 3.822, 23.533], [-19.366, 1.715, 23.533]]}, "structure_relaxed_by_DFT": {"cell_angstrom": [[0.0, 4.215, 0.0], [-19.372, 0.0, 0.0], [0.0, 0.0, 29.033]], "elements": ["Ti", "Ti", "Ti", "Ti", "Ti", "O", "O", "O", "O", "O", "O", "O", "O", "O", "O", "Pb", "Pb", "Pb", "Pb", "Pb", "O", "O", "O", "O", "O", "Ti", "Ti", "Ti", "Ti", "Ti", "O", "O", "O", "O", "O", "O", "O", "O", "O", "O", "Pb", "Pb", "Pb", "Pb", "Pb", "O", "O", "O", "O", "O", "Ti", "Ti", "Ti", "Ti", "Ti", "O", "O", "O", "O", "O", "O", "O", "O", "O", "O", "Pb", "Pb", "Pb", "Pb", "Pb", "O", "O", "O", "O", "O", "Ni", "Ni", "Ni", "Ni", "Ni", "Ni", "Ni", "Ni", "Ni", "Ni", "Ni", "Ni", "Ni", "Ni", "Ni", "Ni", "Ni", "Ni", "Ni", "Ni", "Ni", "Ni", "Ni", "Ni", "Ni", "Ni", "Ni", "Ni", "Ni", "Ni", "Ni", "Ni", "Ni", "Ni", "Ni", "Ni", "Ni", "Ni", "Ni", "Ni", "Ni", "Ni", "Ni", "Ni", "Ni", "Ni", "Ni", "Ni", "Ni", "Ni", "Ni", "Ni", "Ni", "Ni", "Ni", "Ni", "Ni", "Ni", "Ni", "Ni", "Ni", "Ni", "Ni", "Ni"], "positions_angstrom": [[-13.56, 1.942, 5.698], [-9.686, 1.942, 5.698], [-5.812, 1.942, 5.698], [-1.937, 1.942, 5.698], [-17.435, 1.942, 5.698], [-13.561, 3.693, 5.649], [-9.686, 3.693, 5.649], [-5.812, 3.693, 5.649], [-1.938, 3.693, 5.649], [-17.435, 3.693, 5.649], [-15.498, 1.622, 5.5], [-11.624, 1.622, 5.5], [-7.749, 1.622, 5.5], [-3.875, 1.622, 5.5], [-0.0, 1.622, 5.5], [-15.498, 4.158, 7.38], [-11.623, 4.158, 7.38], [-7.749, 4.158, 7.38], [-3.874, 4.158, 7.38], [0.0, 4.158, 7.38], [-13.561, 1.634, 7.504], [-9.686, 1.634, 7.504], [-5.812, 1.634, 7.504], [-1.938, 1.634, 7.504], [-17.435, 1.634, 7.504], [-13.56, 1.966, 9.474], [-9.686, 1.966, 9.474], [-5.812, 1.966, 9.474], [-1.937, 1.966, 9.474], [-17.435, 1.966, 9.474], [-13.56, 3.73, 9.474], [-9.686, 3.73, 9.474], [-5.812, 3.73, 9.474], [-1.937, 3.73, 9.474], [-17.435, 3.73, 9.474], [-15.498, 1.606, 9.474], [-11.623, 1.606, 9.474], [-7.749, 1.606, 9.474], [-3.874, 1.606, 9.474], [0.0, 1.606, 9.474], [-15.501, 0.02, 11.333], [-11.625, 0.029, 11.356], [-7.745, 0.029, 11.356], [-3.87, 0.021, 11.334], [-0.001, 0.012, 11.345], [-13.546, 1.605, 11.387], [-9.685, 1.612, 11.405], [-5.825, 1.606, 11.387], [-1.918, 1.605, 11.382], [-17.453, 1.605, 11.382], [-13.579, 1.955, 13.371], [-9.685, 1.964, 13.387], [-5.79, 1.955, 13.372], [-1.93, 1.955, 13.358], [-17.441, 1.954, 13.357], [-13.566, 3.742, 13.351], [-9.685, 3.741, 13.372], [-5.804, 3.742, 13.352], [-1.922, 3.738, 13.336], [-17.45, 3.738, 13.335], [-15.506, 1.617, 13.258], [-11.642, 1.625, 13.364], [-7.727, 1.625, 13.364], [-3.865, 1.617, 13.258], [-19.371, 1.614, 13.35], [-15.518, -0.076, 15.063], [-11.66, 0.027, 15.173], [-7.711, 0.026, 15.171], [-3.853, -0.074, 15.066], [0.002, 0.056, 15.21], [-13.699, 1.611, 15.281], [-9.684, 1.598, 15.268], [-5.67, 1.612, 15.283], [-2.013, 1.607, 15.257], [-17.36, 1.605, 15.256], [-3.636, 3.784, 17.621], [-2.385, 1.7, 17.219], [-6.063, 3.809, 17.642], [-4.92, 1.705, 17.261], [-8.48, 3.812, 17.658], [-7.288, 1.723, 17.609], [-10.878, 3.812, 17.658], [-9.68, 1.715, 17.23], [-13.295, 3.808, 17.642], [-12.071, 1.723, 17.611], [-15.723, 3.779, 17.619], [-14.438, 1.703, 17.255], [-18.148, 3.804, 17.647], [-16.975, 1.698, 17.216], [-20.582, 3.805, 17.647], [-19.366, 1.72, 17.632], [-3.628, 1.056, 19.435], [-2.422, 3.123, 19.57], [-6.034, 1.031, 19.556], [-4.836, 3.123, 19.57], [-8.48, 1.036, 19.548], [-7.254, 3.133, 19.616], [-10.879, 1.036, 19.549], [-9.679, 3.108, 19.578], [-13.325, 1.032, 19.556], [-12.104, 3.133, 19.616], [-15.732, 1.058, 19.426], [-14.523, 3.124, 19.57], [-18.136, 1.037, 19.555], [-16.936, 3.124, 19.571], [-20.594, 1.036, 19.555], [-19.365, 3.137, 19.616], [-3.625, 2.427, 21.571], [-2.414, 0.319, 21.571], [-6.046, 2.427, 21.571], [-4.835, 0.319, 21.571], [-8.468, 2.427, 21.571], [-7.257, 0.319, 21.571], [-10.889, 2.427, 21.571], [-9.678, 0.319, 21.571], [-13.31, 2.427, 21.571], [-12.1, 0.319, 21.571], [-15.732, 2.427, 21.571], [-14.521, 0.319, 21.571], [-18.154, 2.427, 21.571], [-16.943, 0.319, 21.571], [-20.575, 2.427, 21.571], [-19.364, 0.319, 21.571], [-3.625, 3.832, 23.572], [-2.414, 1.724, 23.572], [-6.046, 3.832, 23.572], [-4.835, 1.724, 23.572], [-8.468, 3.832, 23.572], [-7.257, 1.724, 23.572], [-10.889, 3.832, 23.572], [-9.678, 1.724, 23.572], [-13.31, 3.832, 23.572], [-12.1, 1.724, 23.572], [-15.732, 3.832, 23.572], [-14.521, 1.724, 23.572], [-18.154, 3.832, 23.572], [-16.943, 1.724, 23.572], [-20.575, 3.832, 23.572], [-19.364, 1.724, 23.572]]}, "run_times": ["search of a film's placings with PET-MAD (139 atoms): 108 s on 16 vCPUs (AMD EPYC).", "r²SCAN+rVV10 relaxation of a slab (139 atoms): 1,316 s on 60 vCPUs (AMD EPYC).", "r²SCAN+rVV10 relaxation of a slab, 4 runs (64 to 75 atoms): 100 to 1,452 s each on 16 vCPUs (AMD EPYC).", "r²SCAN+rVV10 levels of a slab (139 atoms): 217 s on 60 vCPUs (AMD EPYC)."]}